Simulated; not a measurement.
{"material": "P-3m1 Sc₂C(0001) on P6₃/mmc Ti₃SiC₂(0001)", "family": "joints between two conductors", "design": {"substrate": "Ti3SiC2", "film": "Sc2C", "fit": 1}, "method": "One abrupt interface between two stoichiometric slabs in vacuum, at 0 K, with the film strained to the substrate. Indices are on the axes of each space group's standard setting. Each crystal was relaxed beforehand in r²SCAN+rVV10 in VASP. The learned potential PET-MAD ranked its faces and endings, and with D3 chose the arrangement, and but for magnetic metals and some other magnets set the film's thinning and inner displacements and each slab's far face, which DFT holds as they are. r²SCAN+rVV10 in our DFT code (PAW, 480 eV, dipole correction) relaxed up to 6 Å on each side of the interface, and the same atoms of each slab alone, for up to three pairs of endings. The values are those of the pair with the highest work of separation less the cost of its two cuts, which is the potential's less what the bare slabs gain in DFT.", "check_against_measurements": {"summary": "The works were compared with published values for 30 pairs. The 6 pairs of solid elements, whose values rest on estimated surface energies, were 0.27 J/m² off (root mean square), but the 24 of a metal on a carbide, nitride or boride, mostly measured as liquid drops and then raised by 28% (the median by which the solid metals' calculated surface energies exceed their liquids' measured surface tensions), were 1.3 J/m² too high on average, and their differences hardly beat predicting none (1.15 against 1.26 J/m²). The work functions of 41 faces, nearly all of elements, were 0.31 eV off, and 0.11 eV too low on average. Works between other compounds, and the distance, are unchecked. About a fifth of the library was added after this comparison: most of its magnets, ordered alloys and semimetals, every crystal of over 24 atoms, and those with Pr, Nd or a noble gas.", "properties": {"work of separation": {"bar": "missed, with an error in a change of 1.18 J/m², against a bar of 0.45 and 1.44 for predicting no change", "least_change_taken_as_resolved": "1.45 J/m²"}, "contact potential": {"bar": "missed, with an error in a change of 0.41 eV, against a bar of 0.30 and 0.82 for predicting no change", "least_change_taken_as_resolved": "0.45 eV"}}}, "warnings": ["Nothing tests how far the two crystals would react in time, or whether this interface could be grown. Other faces, endings or oxygen contents can give very different values."], "caution": "Some of these results are doubtful; see the notes after them.", "substrate": {"formula": "Ti3SiC2", "space_group": "P6_3/mmc", "lattice_lengths_A": [3.066, 3.066, 17.651], "face": "(0001)", "cells_in_the_ending": 1, "outer_planes_before_relaxing": "Si, Ti at 2.0 Å", "on_the_relaxed_bare_face": "each element's outermost atom lies at a depth of 0.0 Å for Si, 2.2 Å for Ti and 3.3 Å for C", "bare_work_function_eV": 5.04}, "film": {"formula": "Sc2C", "space_group": "P-3m1", "lattice_lengths_A": [3.322, 3.322, 5.645], "face": "(0001)", "cells_in_the_ending": 1, "outer_planes_before_relaxing": "Sc, C at 1.2 Å, Sc at 2.5 Å", "on_the_relaxed_bare_face": "each element's outermost atom lies at a depth of 0.0 Å for Sc and 1.0 Å for C", "note": "The lattice lengths are the unstrained crystal's, and the bare levels the strained film's.", "bare_work_function_eV": 3.94}, "fit": "7 cells of Sc₂C(0001) on 9 of Ti₃SiC₂(0001), with [1-540] along [11-20], in 73.3 Å² and 171 atoms; the film is strained by +4.7% and +4.7% in the plane and −1.3% along its normal", "values": {"work_of_separation_J_per_m2": 3.67, "shortest_distance_across_A": 2.77, "contact_potential_eV": -1.09}, "standard_errors": {}, "definitions": {"work_of_separation_J_per_m2": "The energy to part the interface into two relaxed slabs, with the film still strained.", "shortest_distance_across_A": "The shortest distance between an atom of the substrate and one of the film.", "contact_potential_eV": "The film's work function less the substrate's, on the bare faces that join."}, "search": ["the learned potential PET-MAD, with D3's dispersion, relaxed 32 placings of 2 pairs of endings, and has a work of separation of 3.72 J/m² for this one", "Ti₃SiC₂ ends, before relaxing and in one cell of its face, in Si, Ti at 2.0 Å", "Sc₂C ends, before relaxing and in one cell of its face, in Sc, C at 1.2 Å, Sc at 2.5 Å"], "other_endings": ["in the same DFT with Ti₃SiC₂ ending in Ti, C at 1.1 Å, Ti at 2.4 Å, which ranks 1.03 J/m² behind: contact potential −0.88 eV and work of separation 2.94 J/m², with a bare work function of 4.83 eV for Ti₃SiC₂ and Sc–Ti nearest across (its joined cell's furthest atom, of Sc, moved 0.08 Å)"], "bonding": "shortest distance across 2.77 Å (Sc–Si, the film's atom first); contacts within 1.17 times their covalent radii and 0.7 Å of both atoms' shortest: Sc–Si 36.8 per nm² at 2.77–3.28 Å", "structure": {"cell_A": [[9.198, 0.0, 0.0], [-4.599, 7.966, 0.0], [0.0, 0.0, 44.8]], "symbols": "Ti C Ti C Ti Si Ti C Ti C Ti Si Ti C Ti C Ti Si Ti C Ti C Ti Si Ti C Ti C Ti Si Ti C Ti C Ti Si Ti C Ti C Ti Si Ti C Ti C Ti Si Ti C Ti C Ti Si Ti C Ti C Ti Si Ti C Ti C Ti Si Ti C Ti C Ti Si Ti C Ti C Ti Si Ti C Ti C Ti Si Ti C Ti C Ti Si Ti C Ti C Ti Si Ti C Ti C Ti Si Ti C Ti C Ti Si Sc C Sc Sc C Sc Sc C Sc Sc C Sc Sc C Sc Sc C Sc Sc C Sc Sc C Sc Sc C Sc Sc C Sc Sc C Sc Sc C Sc Sc C Sc Sc C Sc Sc C Sc Sc C Sc Sc C Sc Sc C Sc Sc C Sc Sc C Sc Sc C Sc", "substrate_atoms": 108, "positions_from_the_learned_potential_A": [[1.53, 0.88, 6.86], [-0.0, 1.77, 7.9], [9.2, 0.0, 9.21], [1.53, 0.88, 10.49], [0.0, 1.77, 11.59], [0.0, 0.0, 13.61], [0.0, 1.77, 15.64], [1.53, 0.89, 16.75], [9.18, 0.0, 18.03], [-0.02, 1.77, 19.28], [1.53, 0.89, 20.33], [0.04, 1.14, 22.51], [-0.0, 3.54, 6.86], [-1.53, 4.42, 7.9], [7.66, 2.66, 9.21], [0.0, 3.54, 10.49], [-1.53, 4.43, 11.59], [-1.53, 2.66, 13.61], [-1.53, 4.43, 15.64], [0.0, 3.54, 16.75], [-1.52, 2.65, 18.02], [-1.5, 4.42, 19.31], [0.03, 3.5, 20.43], [-1.55, 3.22, 22.46], [-1.54, 6.2, 6.86], [-3.07, 7.08, 7.9], [6.13, 5.31, 9.21], [-1.53, 6.19, 10.49], [-3.07, 7.08, 11.59], [-3.07, 5.31, 13.61], [-3.07, 7.08, 15.64], [-1.53, 6.2, 16.75], [-3.06, 5.32, 18.02], [-3.06, 7.07, 19.28], [-1.56, 6.14, 20.45], [5.64, 5.01, 22.46], [4.6, 0.88, 6.86], [3.07, 1.77, 7.9], [3.06, 0.0, 9.21], [4.6, 0.88, 10.49], [3.07, 1.77, 11.59], [3.07, 0.0, 13.61], [3.07, 1.77, 15.64], [4.6, 0.89, 16.75], [-1.53, 7.95, 18.03], [3.07, 1.79, 19.28], [4.55, 0.88, 20.42], [-2.56, 7.43, 22.51], [3.06, 3.54, 6.86], [1.53, 4.42, 7.9], [1.53, 2.66, 9.21], [3.07, 3.54, 10.49], [1.53, 4.43, 11.59], [1.53, 2.66, 13.61], [1.53, 4.43, 15.64], [3.07, 3.54, 16.75], [1.54, 2.67, 18.03], [1.56, 4.42, 19.36], [3.13, 3.55, 20.46], [2.5, 2.05, 22.51], [1.53, 6.2, 6.86], [-0.0, 7.08, 7.9], [-0.0, 5.31, 9.21], [1.53, 6.19, 10.49], [0.0, 7.08, 11.59], [0.0, 5.31, 13.61], [0.0, 7.08, 15.64], [1.53, 6.2, 16.75], [0.01, 5.31, 18.05], [-0.02, 7.06, 19.36], [1.53, 6.2, 20.48], [0.09, 5.17, 22.49], [7.66, 0.88, 6.86], [6.13, 1.77, 7.9], [6.13, 0.0, 9.21], [7.67, 0.88, 10.49], [6.13, 1.77, 11.59], [6.13, 0.0, 13.61], [6.13, 1.77, 15.64], [7.67, 0.89, 16.75], [1.52, 7.96, 18.05], [6.11, 1.75, 19.3], [7.62, 0.94, 20.45], [1.38, 7.95, 22.49], [6.13, 3.54, 6.86], [4.6, 4.42, 7.9], [4.6, 2.66, 9.21], [6.13, 3.54, 10.49], [4.6, 4.43, 11.59], [4.6, 2.66, 13.61], [4.6, 4.43, 15.64], [6.13, 3.54, 16.75], [4.59, 2.65, 18.02], [4.59, 4.46, 19.31], [6.13, 3.54, 20.32], [5.1, 2.38, 22.46], [4.6, 6.2, 6.86], [3.07, 7.08, 7.9], [3.06, 5.31, 9.21], [4.6, 6.19, 10.49], [3.07, 7.08, 11.59], [3.07, 5.31, 13.61], [3.07, 7.08, 15.64], [4.6, 6.2, 16.75], [3.06, 5.32, 18.05], [3.06, 7.11, 19.36], [4.62, 6.24, 20.43], [3.13, 5.45, 22.49], [6.1, 3.54, 37.94], [-1.13, 3.16, 36.85], [6.76, 1.64, 35.61], [6.09, 3.56, 32.6], [-1.14, 3.18, 31.4], [6.75, 1.66, 30.2], [6.12, 3.54, 26.98], [-1.1, 3.17, 25.89], [6.86, 1.6, 24.61], [3.47, 5.82, 37.94], [5.44, 5.44, 36.85], [4.13, 3.92, 35.61], [3.46, 5.83, 32.6], [5.43, 5.45, 31.4], [4.12, 3.93, 30.2], [3.5, 5.79, 27.02], [5.45, 5.43, 25.89], [4.09, 3.87, 24.6], [2.82, 2.4, 37.94], [4.79, 2.02, 36.85], [3.48, 0.51, 35.61], [2.8, 2.42, 32.6], [4.77, 2.04, 31.4], [3.46, 0.52, 30.2], [2.81, 2.38, 26.98], [4.82, 2.02, 25.9], [3.61, 0.52, 24.59], [5.44, 0.13, 37.94], [2.81, 7.71, 36.85], [1.51, 6.2, 35.61], [5.43, 0.14, 32.6], [2.8, 7.73, 31.4], [1.49, 6.21, 30.2], [5.48, 0.14, 27.02], [2.87, 7.69, 25.9], [1.53, 6.2, 24.67], [0.19, 4.68, 37.94], [2.16, 4.3, 36.85], [0.85, 2.78, 35.61], [0.17, 4.7, 32.6], [2.15, 4.31, 31.4], [0.83, 2.8, 30.2], [0.19, 4.68, 27.02], [2.15, 4.29, 25.89], [0.79, 2.88, 24.58], [-0.47, 1.26, 37.94], [1.5, 0.88, 36.85], [4.79, 7.33, 35.61], [-0.48, 1.28, 32.6], [1.49, 0.9, 31.4], [4.78, 7.35, 30.2], [-0.41, 1.25, 26.98], [1.53, 0.88, 25.88], [4.77, 7.22, 24.59], [-2.44, 6.95, 37.94], [-0.47, 6.57, 36.85], [-1.78, 5.06, 35.61], [-2.45, 6.97, 32.6], [-0.48, 6.59, 31.4], [-1.79, 5.07, 30.2], [-2.43, 6.99, 26.98], [-0.44, 6.61, 25.89], [-1.76, 5.14, 24.6]], "relaxed_positions_A": [[1.53, 0.88, 6.86], [-0.0, 1.77, 7.9], [9.2, 0.0, 9.21], [1.53, 0.88, 10.49], [0.0, 1.77, 11.59], [0.0, 0.0, 13.61], [0.0, 1.77, 15.64], [1.53, 0.89, 16.75], [9.19, 0.0, 18.02], [-0.01, 1.76, 19.28], [1.53, 0.89, 20.33], [0.05, 1.02, 22.52], [-0.0, 3.54, 6.86], [-1.53, 4.42, 7.9], [7.66, 2.66, 9.21], [0.0, 3.54, 10.49], [-1.53, 4.43, 11.59], [-1.53, 2.66, 13.61], [-1.53, 4.43, 15.64], [0.0, 3.54, 16.75], [-1.53, 2.65, 18.01], [-1.52, 4.42, 19.29], [0.01, 3.52, 20.4], [-1.55, 3.17, 22.46], [-1.54, 6.2, 6.86], [-3.07, 7.08, 7.9], [6.13, 5.31, 9.21], [-1.53, 6.19, 10.49], [-3.07, 7.08, 11.59], [-3.07, 5.31, 13.61], [-3.07, 7.08, 15.64], [-1.53, 6.2, 16.75], [-3.07, 5.32, 18.01], [-3.06, 7.08, 19.28], [-1.56, 6.16, 20.43], [5.73, 5.06, 22.45], [4.6, 0.88, 6.86], [3.07, 1.77, 7.9], [3.06, 0.0, 9.21], [4.6, 0.88, 10.49], [3.07, 1.77, 11.59], [3.07, 0.0, 13.61], [3.07, 1.77, 15.64], [4.6, 0.89, 16.75], [-1.53, 7.96, 18.01], [3.07, 1.79, 19.28], [4.56, 0.89, 20.4], [-2.45, 7.47, 22.51], [3.06, 3.54, 6.86], [1.53, 4.42, 7.9], [1.53, 2.66, 9.21], [3.07, 3.54, 10.49], [1.53, 4.43, 11.59], [1.53, 2.66, 13.61], [1.53, 4.43, 15.64], [3.07, 3.54, 16.75], [1.54, 2.67, 18.01], [1.55, 4.42, 19.35], [3.11, 3.55, 20.43], [2.42, 2.11, 22.51], [1.53, 6.2, 6.86], [-0.0, 7.08, 7.9], [-0.0, 5.31, 9.21], [1.53, 6.19, 10.49], [0.0, 7.08, 11.59], [0.0, 5.31, 13.61], [0.0, 7.08, 15.64], [1.53, 6.2, 16.75], [0.01, 5.31, 18.03], [-0.01, 7.07, 19.34], [1.52, 6.2, 20.47], [0.07, 5.13, 22.48], [7.66, 0.88, 6.86], [6.13, 1.77, 7.9], [6.13, 0.0, 9.21], [7.67, 0.88, 10.49], [6.13, 1.77, 11.59], [6.13, 0.0, 13.61], [6.13, 1.77, 15.64], [7.67, 0.89, 16.75], [1.53, 7.96, 18.03], [6.12, 1.76, 19.29], [7.63, 0.93, 20.44], [1.28, 7.98, 22.49], [6.13, 3.54, 6.86], [4.6, 4.42, 7.9], [4.6, 2.66, 9.21], [6.13, 3.54, 10.49], [4.6, 4.43, 11.59], [4.6, 2.66, 13.61], [4.6, 4.43, 15.64], [6.13, 3.54, 16.75], [4.59, 2.65, 18.01], [4.6, 4.45, 19.3], [6.13, 3.54, 20.32], [5.06, 2.39, 22.46], [4.6, 6.2, 6.86], [3.07, 7.08, 7.9], [3.06, 5.31, 9.21], [4.6, 6.19, 10.49], [3.07, 7.08, 11.59], [3.07, 5.31, 13.61], [3.07, 7.08, 15.64], [4.6, 6.2, 16.75], [3.06, 5.32, 18.04], [3.06, 7.1, 19.35], [4.61, 6.23, 20.41], [3.2, 5.44, 22.49], [6.11, 3.53, 38.04], [-1.12, 3.15, 36.95], [6.77, 1.64, 35.71], [6.09, 3.55, 32.7], [-1.13, 3.17, 31.5], [6.75, 1.65, 30.3], [6.13, 3.53, 27.06], [-1.1, 3.16, 25.96], [6.82, 1.61, 24.65], [3.48, 5.81, 38.04], [5.45, 5.43, 36.95], [4.14, 3.91, 35.71], [3.46, 5.83, 32.7], [5.44, 5.44, 31.5], [4.12, 3.93, 30.3], [3.5, 5.79, 27.06], [5.47, 5.42, 25.96], [4.11, 3.89, 24.65], [2.82, 2.39, 38.04], [4.79, 2.01, 36.95], [3.48, 0.5, 35.71], [2.81, 2.41, 32.7], [4.78, 2.03, 31.5], [3.47, 0.51, 30.3], [2.81, 2.38, 27.03], [4.83, 2.02, 25.96], [3.59, 0.56, 24.64], [5.45, 0.12, 38.04], [2.82, 7.7, 36.95], [1.51, 6.19, 35.71], [5.44, 0.14, 32.7], [2.81, 7.72, 31.5], [1.5, 6.2, 30.3], [5.5, 0.12, 27.06], [2.87, 7.68, 25.9], [1.53, 6.19, 24.66], [0.19, 4.67, 38.04], [2.16, 4.29, 36.95], [0.85, 2.77, 35.71], [0.18, 4.69, 32.7], [2.15, 4.31, 31.5], [0.84, 2.79, 30.3], [0.21, 4.69, 27.06], [2.16, 4.28, 25.91], [0.78, 2.83, 24.64], [-0.46, 1.26, 38.04], [1.51, 0.88, 36.95], [4.8, 7.33, 35.71], [-0.48, 1.27, 32.7], [1.49, 0.89, 31.5], [4.78, 7.34, 30.3], [-0.41, 1.23, 27.02], [1.53, 0.88, 25.94], [4.82, 7.21, 24.64], [-2.43, 6.95, 38.04], [-0.47, 6.57, 36.95], [-1.77, 5.05, 35.71], [-2.45, 6.96, 32.7], [-0.48, 6.58, 31.5], [-1.79, 5.06, 30.3], [-2.41, 6.98, 27.03], [-0.44, 6.6, 25.92], [-1.74, 5.11, 24.66]], "largest_force_eV_per_A": 0.019}, "notes_on_the_results": {"warnings": ["Alone, the slab of Ti₃SiC₂ has rearranged, moving an atom of Si by 2.7 Å. Its bare levels are that slab's, and the work is measured against it."]}, "run_times": ["structure search with the learned potential PET-MAD and D3 (171 atoms): 291 s on 16 vCPUs (AMD EPYC).", "r²SCAN+rVV10 relaxation of a slab in our DFT code, 4 runs (108 to 171 atoms): 154 to 650 s each on 16 vCPUs (Intel Xeon).", "r²SCAN+rVV10 single point of a slab in our DFT code, 4 runs (108 to 171 atoms): 153 to 718 s each on 16 vCPUs (Intel Xeon).", "r²SCAN+rVV10 relaxation of a slab in our DFT code (63 atoms): 440 s on 16 vCPUs (Intel Xeon).", "r²SCAN+rVV10 single point of a slab in our DFT code (63 atoms): 328 s on 16 vCPUs (Intel Xeon)."]}